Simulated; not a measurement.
{"what": "The passage of one Sb atom through monolayer 1H-MoTe₂ with no defect.", "series": ["Metals through monolayer 1H-MoTe₂ with no defect (the metal changes)", "Sb through openings in monolayer 1H-MoTe₂ (the opening changes)", "Sb through sheets with no defect (the sheet changes)"], "method": "Plane-wave PAW DFT in our DFT code, with a smooth cutoff about 450 eV, Gaussian smearing of 0.01 eV, a dipole correction and a search for lower electronic states at each minimum and top. Structures, and every value that names no other method, are from r²SCAN+rVV10 on Γ alone, at its own lattice constant. The values of HSE06+rVV10, rev-vdW-DF2, RPBE are single points at those structures, and not their own minima or saddles. HSE06's rVV10 has our DFT code's own fitted damping. RPBE has no dispersion. Each value under energies includes the change that r²SCAN+rVV10 gave on a Γ-centred 3×3 k-mesh. The periodic cell is neutral, with one guest, and the sheet free-standing, with no substrate, metal film or field. Energies are static, with no zero-point or thermal terms, and with collinear spin and no spin–orbit coupling.", "search": "The learned potential PET-MAD-S 1.6 proposed the structures: it dropped the atom on up to ten spots of each face (or of one, where they're alike) and put it at 16 random places in the sheet, all within 2.6 Å of the cell's middle, and relaxed 8 ways through, of which 2 had their minima relaxed in DFT. The minima and tops given here were then relaxed in r²SCAN+rVV10, with every atom free and the cell fixed, the tops by a climbing elastic band. The atom was also dropped on any of the usual sites that those lacked in r²SCAN+rVV10 itself. The path is the lowest over all those hops, which may be joined through copies by symmetry. Hops that looked far lower than the highest weren't climbed. No path was tried on which the atom stays behind in place of one of the sheet's, so a lower route may exist. The landings and the path were chosen on the coarser k-mesh. In choosing the deepest minimum, two more within 0.15 eV of the lowest were also compared on the finer one.", "lab_check": "The barriers are unchecked, as we found no measured one for a metal's passage through a known opening. Against related measurements, mostly on supported sheets or bulk crystals, r²SCAN+rVV10 missed two of our marks. Taking a top under the free atom's energy plus 0.3 eV as passable, it gave 4 of 5 reported outcomes (3 of them inferred with DFT's help), but not the only one that was blocked, Au at bilayer silica. For K on graphene it gave a binding 46% (0.46 eV) stronger, and a height just over 7% lower, than those on graphite, against marks of 25% and 7%. It met our marks on 6 bond lengths in graphene's holes (1.2% off on average; 4 are EXAFS fits of N-doped carbon powders) and on adatoms' sites and magnetism (5 of 6 right, but not Co's site).", "known_errors": "The search can miss a lower path or minimum. A second one, with other random starts and twice the effort, moved 5 of 58 random cases' barriers by over 0.1 eV: one down by 0.4 eV (53%), and four up by 8 to 14%. Another learned potential led DFT to a barrier over 0.1 eV lower in 2 of 27 (by 4 to 5%), and to such a deeper minimum in 1 of 28 (by 7% of its binding). Cells about twice as large moved 10 barriers by 0.05 eV on average (1.5% of their mean, but 45% of the smallest), and their binding energies by up to 7%, though the cases that depend most on the k-mesh weren't among them. In 4 cases VASP, on the same structures, differed by up to 0.02 eV in the barrier (at most 8%) and up to 0.13 eV in the binding energy (29% of that one).", "definitions": "A minimum counts if the guest has pulled none of the sheet's atoms from its place, or else only where no other was found. A landing is the lowest such one that an atom dropped from that side relaxed into, which can lie within the sheet, or at which the proposed paths stopped at over 2.3 Å from the middle on that side, if the way from there has the same top. A barrier is the path's top over that landing, so it leaves out the energy to get away again afterwards. The binding energy is the free atom's and the empty sheet's, less that of the deepest minimum that counts, which needn't lie on the path. A height is over the sheet's middle plane, as that lies about the atom. The solid metal is rhombohedral Sb.", "empty_sheet": {"cell": "Mo21Te42", "unstrained_lattice_constant_A": 3.54, "faces_are_alike": true, "widest_straight_channel_radius_to_the_nuclei_A": 2.04, "cell_moment_muB": {"r²SCAN+rVV10": 0.0, "HSE06+rVV10": 0.0, "rev-vdW-DF2": 0.0, "RPBE": 0.0}, "highest_filled_and_lowest_empty_level_from_the_upper_vacuum_eV": {"r²SCAN+rVV10": [-5.07, -3.9], "HSE06+rVV10": [-5.31, -3.77]}}, "free_atom_moment_muB": {"r²SCAN+rVV10": 3.0, "HSE06+rVV10": 3.0, "rev-vdW-DF2": 3.0, "RPBE": 3.0}, "energies": {"barrier_from_above_eV": {"r²SCAN+rVV10": 2.88, "HSE06+rVV10": 2.4, "rev-vdW-DF2": 2.8, "RPBE": 3.05}, "binding_energy_eV": {"r²SCAN+rVV10": 0.41, "HSE06+rVV10": 0.49, "rev-vdW-DF2": 0.58, "RPBE": -0.02}, "top_over_the_free_atom_eV": {"r²SCAN+rVV10": 2.47, "HSE06+rVV10": 1.91, "rev-vdW-DF2": 2.22, "RPBE": 3.07}, "deepest_minimum_over_the_solid_metal_eV": {"r²SCAN+rVV10": 2.39}, "top_over_the_solid_metal_eV": {"r²SCAN+rVV10": 5.26}}, "agreement": {"barrier_from_above": "The 4 functionals span 0.65 eV (23% of r²SCAN+rVV10's value), and agree on the sign.", "binding_energy": "The 4 functionals span 0.60 eV (146% of r²SCAN+rVV10's value), and differ in sign.", "top_over_the_free_atom": "The 4 functionals span 1.16 eV (47% of r²SCAN+rVV10's value), and agree on the sign."}, "rates": {"about": "log₁₀ of the passages a second of an atom at the upper landing, by Arrhenius's law with an assumed, and not calculated, attempt frequency of 10¹³ per second. It leaves out getting away on the far side, and the atom's leaving by easier ways.", "at_100_C": {"r²SCAN+rVV10": -25.9, "HSE06+rVV10": -19.4, "rev-vdW-DF2": -24.8, "RPBE": -28.2, "spread_in_decades": 8.8}, "at_400_C": {"r²SCAN+rVV10": -8.6, "HSE06+rVV10": -5.0, "rev-vdW-DF2": -8.0, "RPBE": -9.8, "spread_in_decades": 4.9}}, "landing_from_above": {"height_A": 4.4, "nearest_neighbours_A": {"Te": [2.7]}, "guest_hirshfeld_moment_muB": 0.86, "guest_bader_charge_e": -0.01, "largest_move_of_a_sheet_atom_A": 0.13, "cell_moment_muB": {"r²SCAN+rVV10": 1.0, "HSE06+rVV10": 1.0, "rev-vdW-DF2": 1.0, "RPBE": 1.0}, "highest_filled_and_lowest_empty_level_from_the_upper_vacuum_eV": {"r²SCAN+rVV10": [-4.59, -4.13], "HSE06+rVV10": [-4.78, -3.99]}}, "top_of_the_path": {"height_A": 1.24, "nearest_neighbours_A": {"Mo": [2.56, 2.68, 3.03], "Te": [2.66, 2.81, 2.82]}, "guest_hirshfeld_moment_muB": 0.14, "guest_bader_charge_e": 0.18, "sheet_bonds_opened": ["Mo–Te from 2.72 to 4.57 Å"], "largest_move_of_a_sheet_atom_A": 1.28, "cell_moment_muB": {"r²SCAN+rVV10": 1.0, "HSE06+rVV10": 1.0, "rev-vdW-DF2": 1.0, "RPBE": 1.0}, "highest_filled_and_lowest_empty_level_from_the_upper_vacuum_eV": {"r²SCAN+rVV10": [-4.42, -4.09], "HSE06+rVV10": [-4.71, -4.12]}, "energy_of_bending_the_sheet_alone_eV": 4.77}, "path": {"about": "From above to below, in r²SCAN+rVV10, without the finer mesh. Energies count from the landing from above, and the images' include the smearing's entropy.", "steps": [{"minimum_eV": 0.0, "height_A": 4.4, "nearest_neighbours_A": {"Te": [2.7]}}, {"hop": "climbed", "top_eV": 2.78, "images_height_A": [4.4, 4.12, 3.11, 2.27, 1.24, 0.59, 0.39, 0.5, -0.0], "images_eV": [0.0, 0.26, 1.62, 2.21, 2.78, 2.05, 1.57, 1.91, 0.75], "images_cell_moment_muB": [1.0, 1.0, 1.0, 1.0, 1.0, 1.0, 1.0, 1.0, 1.0], "its_dips_relaxed": [{"minimum_eV": 0.75, "height_A": 0.0, "nearest_neighbours_A": {"Mo": [2.63, 2.7, 2.95], "Te": [2.77, 2.77]}}]}, {"minimum_eV": 0.75, "height_A": -0.0, "nearest_neighbours_A": {"Mo": [2.63, 2.71, 2.95], "Te": [2.77, 2.77]}}, {"hop": "climbed", "top_eV": 2.78, "images_height_A": [-0.0, -0.42, -0.79, -1.24, -2.17, -2.91, -3.43, -4.2, -4.4], "images_eV": [0.75, 1.4, 2.68, 2.78, 2.3, 1.63, 1.25, 0.16, 0.0], "images_cell_moment_muB": [1.0, 1.0, 1.0, 1.0, 1.0, 1.0, 1.0, 1.0, 1.0]}, {"minimum_eV": 0.0, "height_A": -4.4, "nearest_neighbours_A": {"Te": [2.7]}}], "higher_paths_tops_eV": [3.02]}, "structures": {"about": "Cartesian positions in Å, from r²SCAN+rVV10, of the guest and of 24 of the sheet's atoms about its way.", "cell": [[15.928, 3.065, 0.0], [-10.619, 12.261, 0.0], [0.0, 0.0, 18.0]], "empty": ["Mo 0.00 2.04 0.00", "Te 1.77 1.02 1.80", "Te 1.77 1.02 -1.80", "Te 0.00 4.09 1.80", "Te 0.00 4.09 -1.80", "Mo 3.54 2.04 0.00", "Mo -3.54 -4.09 0.00", "Te -1.77 -5.11 1.80", "Te -1.77 -5.11 -1.80", "Mo -5.31 -1.02 0.00", "Te -3.54 -2.04 1.80", "Te -3.54 -2.04 -1.80", "Mo 0.00 -4.09 0.00", "Te 1.77 -5.11 1.80", "Te 1.77 -5.11 -1.80", "Mo -1.77 -1.02 0.00", "Te 0.00 -2.04 1.80", "Te 0.00 -2.04 -1.80", "Mo -3.54 2.04 0.00", "Te -1.77 1.02 1.80", "Te -1.77 1.02 -1.80", "Mo 1.77 -1.02 0.00", "Te 3.54 -2.04 1.80", "Te 3.54 -2.04 -1.80"], "landing_from_above": ["Sb -0.01 -2.11 4.36", "Mo 0.00 2.02 0.00", "Te 1.78 1.02 1.81", "Te 1.77 1.04 -1.82", "Te 0.00 4.08 1.79", "Te 0.00 4.08 -1.78", "Mo 3.52 2.06 0.00", "Mo -3.51 -4.07 0.00", "Te -1.77 -5.12 1.82", "Te -1.78 -5.12 -1.81", "Mo -5.31 -1.04 0.00", "Te -3.54 -2.04 1.81", "Te -3.56 -2.05 -1.83", "Mo 0.00 -4.16 0.00", "Te 1.77 -5.12 1.82", "Te 1.78 -5.12 -1.81", "Mo -1.85 -0.99 -0.02", "Te 0.00 -2.04 1.66", "Te 0.00 -2.05 -1.75", "Mo -3.52 2.06 0.00", "Te -1.78 1.02 1.81", "Te -1.78 1.04 -1.82", "Mo 1.84 -0.99 -0.02", "Te 3.54 -2.04 1.82", "Te 3.56 -2.05 -1.82"], "top_of_the_path": ["Sb -0.27 -0.59 1.47", "Mo -0.24 2.13 0.12", "Te 1.88 1.14 1.99", "Te 1.64 0.84 -1.46", "Te -0.06 4.20 1.83", "Te -0.01 4.07 -1.78", "Mo 3.55 2.06 0.05", "Mo -3.51 -4.03 0.00", "Te -1.82 -5.15 1.85", "Te -1.66 -5.04 -1.70", "Mo -5.39 -1.09 -0.13", "Te -3.64 -1.98 1.78", "Te -3.59 -2.06 -1.94", "Mo 0.15 -4.27 0.23", "Te 2.04 -5.39 1.86", "Te 1.80 -5.08 -1.73", "Mo -2.29 -0.59 -0.11", "Te 0.66 -2.83 2.57", "Te -0.10 -2.01 -1.31", "Mo -3.62 2.20 -0.16", "Te -2.20 1.41 1.95", "Te -1.84 1.25 -1.95", "Mo 2.07 -1.29 0.37", "Te 3.91 -2.17 2.03", "Te 3.51 -2.06 -1.74"]}, "run_times": ["relaxation with r²SCAN+rVV10 in our DFT code (3 atoms): 9 s on 8 vCPUs (AMD EPYC).", "starting structures, relaxed by the learned potential PET-MAD-S 1.6 (63 atoms): 33 s on 4 vCPUs (AMD EPYC).", "r²SCAN+rVV10 relaxations in our DFT code, with searches for lower electronic states, 12 runs (63 to 64 atoms): 117 to 1,136 s each on 16 vCPUs (AMD EPYC).", "a search for resting places and paths, by the learned potential PET-MAD-S 1.6 (64 atoms): 1,223 s on 8 vCPUs (AMD EPYC).", "r²SCAN+rVV10 climbing elastic band in our DFT code, with a search for lower electronic states at its top, 3 runs (64 atoms): 2,775 to 3,157 s each on 16 vCPUs (AMD EPYC).", "single points in our DFT code, with searches for lower electronic states, by r²SCAN+rVV10, rev-vdW-DF2, RPBE, 6 runs (1 to 64 atoms): 48 to 1,991 s each on 16 vCPUs (AMD EPYC, Intel Xeon 6975P-C).", "HSE06+rVV10 single point in our DFT code, started from r²SCAN+rVV10's, with searches for lower electronic states, 4 runs (1 to 64 atoms): 15 to 67 s each on one H200.", "single points in our DFT code, with searches for lower electronic states, by r²SCAN+rVV10 (63 atoms): 310 s on 16 vCPUs (AMD EPYC).", "r²SCAN+rVV10 relaxation of the solid metal in our DFT code (2 atoms): 16 s on 8 vCPUs (AMD EPYC)."]}